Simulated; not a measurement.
{"formula": "GdAlO3", "space_group": "R-3c", "property": "electric field gradients and quadrupole couplings", "method": {"name": "r²SCAN", "program": "dft", "known_error": "In our tests on 74 crystals, none a known magnet or with a U, 83 quadrupole couplings lay typically 10% from the measured ones, but small ones can be far off, and in four salts with nearly degenerate d orbitals Fe's Mössbauer splittings were mostly 1.6 to 3 times too large."}, "notes": ["The gradients are for atoms at rest. Vzz is the tensor's principal value of largest size. A coupling is the size of eQVzz/h, for the isotope's tabulated quadrupole moment Q (Stone, IAEA, INDC(NDS)-0833, 2021).", "Spin–orbit coupling is left out, which can move the gradients at and beside Gd. In our tests it moved some heavy elements' by next to nothing, and Bi's in Bi₂Se₃ by over half.", "The gradient at Gd is less sure than the known error says: in our tests on three metals, Gd's was 0.4 to 1.6 times the measured one.", "The gradients are those of the magnetic state, whose order, uneven filling of the orbitals or slight distortion can give a site a gradient or an asymmetry that the structure's symmetry forbids. Where it makes a site's atoms differ, the largest is given. An NQR line leaves out the hyperfine field of that order, which would split it.", "The remaining notes are on the crystal's structure and ground state.", "The gap in r²SCAN is typically 20 to 30% too narrow, by our tests.", "r²SCAN can choose the wrong magnetic order, or give one to a crystal that really has none."], "structure": {"cell": {"a": 5.29, "c": 12.74}, "sites": [["Gd", "6a", 0, 0, 0.25], ["Al", "6b", 0, 0, 0], ["O", "18e", 0.4347, 0, 0.25]], "relaxed_in": "r²SCAN", "starting_structure": "a calculated one from the Open Quantum Materials Database"}, "values": {"sites": {"Gd": {"Vzz_1e21_V_per_m2": 13.9, "asymmetry": 0.0, "isotope": "155Gd", "quadrupole_coupling_size_MHz": 427, "highest_NQR_line_MHz": 214}, "Al": {"Vzz_1e21_V_per_m2": 0.28, "asymmetry": 0.0, "Vzz_axis": "along c", "isotope": "27Al", "quadrupole_coupling_size_MHz": 0.996, "highest_NQR_line_MHz": 0.299}, "O": {"Vzz_1e21_V_per_m2": 2.11, "asymmetry": 0.76, "isotope": "17O", "quadrupole_coupling_size_MHz": 1.31, "highest_NQR_line_MHz": 0.36}}}, "ground_state": {"method": "r²SCAN", "program": "dft", "energy_above_hull_meV_per_atom": 10, "magnetic_order": "antiferromagnetic"}, "notes_on_the_results": {"notes": ["By Löwdin's projections, Al's p orbital along the axis of Vzz holds 0.46 electrons, and the two across it 0.46 each on average. These counts move charge from anions to cations, so they compare only between sites with like neighbours, and to about 0.03 electron. In our tests an imbalance of under 0.2 electron followed the gradient poorly.", "The remaining notes are on the crystal's structure and ground state.", "The crystal lies 10 meV per atom above another structure of this formula, a measured one (COD 2014561) in space group Pnma."]}, "run_times": {"this_property": ["r²SCAN single point with electric field gradients (10 atoms, 7×7×7 k-mesh, spin-polarised): 30 s on 4 vCPUs (AMD EPYC).", "r²SCAN single point (10 atoms, 7×7×7 k-mesh, spin-polarised): 49 s on 4 vCPUs (AMD EPYC).", "Together these used 5.3 vCPU-minutes."]}}